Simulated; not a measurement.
{"formula": "SrAgAsO4", "space_group": "Cmcm", "property": "band gap", "method": {"name": "HSE06, without phonons or spin–orbit coupling, but for the values that name the coupling", "program": "dft", "known_error": "In our tests on 80 compounds of Cu or Ag, HSE06 missed the measured gap by 0.35 eV on average, and was usually too narrow."}, "notes": ["Coordinates of k are in the reciprocal axes of the conventional cell."], "values": {"band_gap_eV": 3.12, "gap_type": "indirect", "valence_top_at": "zone-boundary point k = (0, 1, 0.5)", "conduction_bottom_at": "Γ", "least_direct_gap_eV": 4.11, "least_direct_gap_at": "Γ", "band_gap_with_spin_orbit_eV": 3.09}, "structure": {"cell": {"a": 6.1, "b": 9.677, "c": 7.206}, "sites": [["Ag", "4c", 0, 0.3146, 0.25], ["Sr", "4a", 0, 0, 0], ["As", "4c", 0, 0.647, 0.25], ["O", "8f", 0, 0.2521, 0.5593], ["O", "8g", 0.2231, 0.541, 0.25]], "relaxed_in": "r²SCAN", "starting_structure": "a calculated one, made by putting other elements into a structure from the Materials Project or the Crystallography Open Database and relaxing it with the learned potential PET-OMat"}, "ground_state": {"method": "r²SCAN", "program": "dft", "energy_above_hull_meV_per_atom": 37, "band_gap_eV": 1.93, "magnetic_order": "none"}, "notes_on_the_results": {"notes": ["The gap with spin–orbit coupling is HSE06's, less the 0.03 eV that the coupling takes from the gap in r²SCAN on this structure."]}, "run_times": {"this_property": ["HSE06 single point with band energies (14 atoms, 48 k-points, bands at 3 k-points): 27 s on 16 vCPUs (AMD EPYC).", "r²SCAN+SOC single point with band energies (14 atoms, 48 k-points, with a search for the band edges over many further k-points): 15 s on 16 vCPUs (AMD EPYC).", "Together these used 11 vCPU-minutes.", "Of these, the runs added for a study of the band edges with spin–orbit coupling (methods run: r²SCAN+SOC) used 4.0 vCPU-minutes.", "A calculation may also rest on runs that weren't added for it."]}}